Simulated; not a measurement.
{"formula": "C16H13N3S", "space_group": "P-1", "property": "effective masses", "method": {"name": "r²SCAN+rVV10 without spin–orbit coupling or phonons, as the bare bands' conductivity masses, averaged over each edge's carriers at 300 K", "program": "The DFT code and BoltzTraP2 26.3.1"}, "notes": ["A carrier's mass is the harmonic mean over directions.", "The distance to the next band is the least at one k-point, among the states within 0.1 eV of the edge.", "A density-of-states mass gives the effective density of states at 300 K, and can lie under the conductivity mass where a band isn't parabolic.", "Values are capped at 50 mₑ. A heavier mass is only rough, and the interpolation's noise can make it far too light.", "Coordinates of k are in the reciprocal axes of the conventional cell.", "The remaining notes are on the crystal's structure and ground state.", "In a crystal of molecules, the gap in r²SCAN+rVV10 was typically 35 to 45% narrower than by G₀W₀ in our tests."], "values": {"electron_mass_mₑ": 5.1, "electron_masses_by_direction_mₑ": {"at 12° from [11−1]": 2.6, "at 6° from [1−1−1]": 7.5, "at 16° from [101]": 13}, "electron_density_of_states_mass_mₑ": 4.9, "effective_density_of_conduction_states_at_300_K_per_cm3": 2.7e+20, "conduction_bottom_at": "zone-boundary point k = (0, 0, 0.5)", "distance_to_the_next_conduction_band_eV": 0.06, "hole_mass_mₑ": 11, "hole_masses_by_direction_mₑ": {"along b": 4.5, "at 18° from [1−11]": 35, "at 20° from the normal to the ab plane": "over 50"}, "hole_density_of_states_mass_mₑ": 9.0, "effective_density_of_valence_states_at_300_K_per_cm3": 6.7e+20, "valence_top_at": "Γ", "distance_to_the_next_valence_band_eV": 0.01}, "structure": {"cell": {"a": 8.438, "b": 8.98, "c": 10.701, "alpha": 60.58, "beta": 67.41, "gamma": 82.88}, "sites": [["C", "2i", 0.0231, 0.3305, 0.3328], ["C", "2i", 0.0404, 0.1974, 0.5886], ["C", "2i", 0.0681, 0.4692, 0.1807], ["C", "2i", 0.1073, 0.3156, 0.4295], ["C", "2i", 0.1149, 0.8997, 0.352], ["C", "2i", 0.1239, 0.7791, 0.6117], ["C", "2i", 0.1345, 0.1666, 0.692], ["C", "2i", 0.1934, 0.8913, 0.4496], ["C", "2i", 0.2682, 0.4252, 0.3572], ["C", "2i", 0.2438, 0.9189, 0.0594], ["C", "2i", 0.2953, 0.5194, 0.4203], ["C", "2i", 0.3537, 0.9825, 0.3877], ["C", "2i", 0.3982, 0.4347, 0.2232], ["C", "2i", 0.4486, 0.6192, 0.3522], ["C", "2i", 0.4224, 0.3745, 0.7793], ["C", "2i", 0.4485, 0.4664, 0.844], ["H", "2i", 0.0951, 0.2471, 0.7476], ["H", "2i", 0.1085, 0.033, 0.7832], ["H", "2i", 0.1446, 0.6942, 0.8213], ["H", "2i", 0.1303, 0.9137, 0.0365], ["H", "2i", 0.1958, 0.5149, 0.5231], ["H", "2i", 0.2729, 0.1918, 0.6271], ["H", "2i", 0.3073, 0.8429, 0.6651], ["H", "2i", 0.2739, 0.7899, 0.129], ["H", "2i", 0.3538, 0.9817, 0.9505], ["H", "2i", 0.3005, 0.3009, 0.8303], ["H", "2i", 0.3818, 0.3587, 0.1751], ["H", "2i", 0.3471, 0.4648, 0.9445], ["H", "2i", 0.4683, 0.6894, 0.4039], ["N", "2i", 0.0908, 0.5842, 0.0583], ["N", "2i", 0.1981, 0.77, 0.705], ["N", "2i", 0.4876, 0.0478, 0.3467], ["S", "2i", 0.2203, 0.0458, 0.1543]], "relaxed_in": "r²SCAN+rVV10", "starting_structure": "a measured one from the Crystallography Open Database"}, "ground_state": {"method": "r²SCAN+rVV10", "program": "dft", "energy_above_hull_meV_per_atom": 222, "magnetic_order": "none"}, "notes_on_the_results": {"notes": ["Holes, whose edge lies at Γ: 4.51 mₑ along b, 34.8 at 18° from [1−11] and 62 at 20° from the normal to the ab plane, with a harmonic mean of 11.3. Their density-of-states mass, with all bands and valleys, is 8.95 mₑ. At the edge's own wavevector, the next band lies 0.28 eV lower. Among the states within 0.1 eV of the edge, that vertical distance falls to about 0.01 eV.", "The remaining notes are on the crystal's structure and ground state.", "Its volume ends 6% smaller than in the measured structure from which it began. The calculation leaves out thermal and zero-point expansion."], "on_the_method": {"known_error": "We have no test on crystals of molecules or on bands as narrow as its electrons' and holes', whose masses depend strongly on the functional, and whose real carriers often hop as small polarons."}}, "run_times": {"this_property": ["r²SCAN+rVV10 single point with band energies, 4 runs (66 atoms, 18 k-points): from 12 s (bands at 50 k-points) to 82 s (bands at 302 k-points) on 16 vCPUs, summing to 3.6 min.", "BoltzTraP2, band interpolation and Boltzmann transport (66 atoms, 6 bands, 312 irreducible k-points): 5 s on 4 vCPUs (Intel Xeon).", "Together these used 59 vCPU-minutes."]}}